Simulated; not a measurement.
{"formula": "Pt4Cu3Zn", "space_group": "I4/mmm", "property": "Bader charges", "method": {"name": "r²SCAN, with Bader's analysis of the density", "program": "our DFT code", "known_error": "In our tests on over 100 crystals, our DFT code's and VASP's mean charges of an element differed by 0.01 e in the median, and by about 0.3 e at most, in perchlorates, where our DFT code's match a calculation with all the electrons."}, "notes": ["A Bader charge is not an oxidation state: in a salt it's usually smaller, and in an alloy it also counts how the atoms share the space.", "Our own script averages the atoms' charges, and gives any maximum of the density on a bond between two like atoms of a non-metal or metalloid to those atoms.", "Electrons between the atoms, as in an electride, count as an atom's unless the density has a maximum there.", "The values leave out spin–orbit coupling."], "structure": {"cell": {"a": 3.936, "c": 14.071}, "sites": [["Pt", "8g", 0, 0.5, 0.1255], ["Cu", "2a", 0, 0, 0], ["Cu", "4e", 0, 0, 0.2499], ["Zn", "2b", 0, 0, 0.5]], "relaxed_in": "r²SCAN", "starting_structure": "a calculated one from the Alexandria database"}, "values": {"mean_charges_e": {"Pt": -0.47, "Cu": 0.4, "Zn": 0.7}, "mean_basin_volumes_Å3": {"Pt": 17.2, "Cu": 10.1, "Zn": 9.8}}, "ground_state": {"method": "r²SCAN", "program": "our DFT code", "energy_above_hull_meV_per_atom": 8, "magnetic_order": "none"}, "run_times": {"this_property": ["Our DFT code, r²SCAN single point with Bader charges (8 atoms, 800 k-points): 26 s on 4 vCPUs (AMD EPYC)."]}}